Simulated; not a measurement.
{"formula": "Lu2Ti2O7", "space_group": "C2/m", "property": "phonon spectrum", "method": {"name": "harmonic phonons by finite displacements in r²SCAN", "program": "The DFT code for the forces and phonopy 4.13 for the interpolation, with our own scripts for the force constants and sums", "known_error": "In our tests of r²SCAN on insulators without moments, the highest optical frequency at Γ, without any longitudinal shift, was typically 1.3% from the measured one (91 crystals) and the entropy at 298 K 1.2% (62), with nine in ten within about 6 and 4%, but one soft polar mode was 30% too low."}, "notes": ["The force constants are from frozen waves at 6 distinct wavevectors, on a superlattice that is at least 10 Å across.", "The LO–TO splitting is from Born charges and ε∞ found by perturbation theory with r²SCAN.", "The optical frequencies at Γ are without the shift of the longitudinal modes.", "The sums over the modes are given whether or not the crystal survives to each temperature, and leave out anharmonicity and thermal expansion.", "An instability between the calculated wavevectors could be missed, as could a weak one to a uniform strain.", "The Debye temperature is that of a Debye spectrum with the same mean frequency, and can lie far from the usual one, which rests on the sound waves.", "The dispersion's lines are in the reciprocal axes of the conventional cell, and run from Γ up to the wave that doubles the primitive cell. A point with * is interpolated, which is least sure for the lowest branches, and can make a real mode imaginary. At ζ = 0 the longitudinal modes have their shift for that direction.", "Wavevectors q are in the reciprocal axes of the conventional cell. After ≡ comes the shortest equivalent one.", "The remaining notes are on the crystal's structure and ground state.", "In a wide-gap oxide of Ti, V, Nb, Ta, Mo or W, the gap in r²SCAN is typically 0 to 15% below the measured edge of absorption, by our tests."], "values": {"has_imaginary_modes": false, "highest_frequency_cm-1": 945, "optical_frequencies_at_gamma_cm-1": [103, 114, 135, 136, 155, 158, 158, 197, 235, 257, 268, 280, 306, 314, 343, 346, 375, 381, 405, 412, 426, 505, 543, 594, 621, 658, 671, 716, 798, 857], "highest_longitudinal_frequency_at_gamma_cm-1": 945, "frequencies_at_zone_boundary_cm-1": {"q = (1/2, 1/2, 0)": [48, 82, 83, 102, 107, 134, 144, 156, 160, 178, 200, 238, 239, 281, 288, 295, 347, 354, 356, 365, 378, 394, 439, 467, 475, 539, 617, 622, 676, 729, 774, 782, 926], "q = (1, 0, 1/2) ≡ (0, 1, 1/2)": [51, 70, 103, 103, 106, 141, 146, 149, 159, 160, 192, 216, 251, 270, 289, 307, 322, 331, 357, 382, 383, 408, 451, 465, 481, 511, 623, 630, 658, 679, 797, 798, 866], "q = (0, 0, 1/2)": [69, 77, 80, 106, 123, 129, 141, 149, 175, 192, 199, 235, 254, 265, 303, 304, 314, 322, 323, 345, 393, 400, 456, 464, 492, 507, 621, 637, 679, 703, 771, 845, 869], "q = (1/2, 1/2, 1/2)": [74, 84, 84, 107, 120, 134, 138, 140, 170, 184, 190, 241, 243, 276, 283, 298, 340, 346, 363, 376, 386, 389, 458, 477, 483, 484, 589, 647, 660, 734, 766, 800, 899], "q = (1, 0, 0) ≡ (0, 1, 0)": [84, 84, 102, 114, 136, 140, 147, 165, 167, 171, 202, 234, 236, 250, 283, 316, 319, 320, 341, 347, 418, 432, 436, 437, 473, 514, 584, 643, 675, 711, 795, 831, 866]}, "dispersion_cm-1": {"(ζ, 0, 0)": {"ζ = 0": [0, 0, 0, 103, 114, 136, 149, 158, 158, 160, 197, 241, 257, 277, 280, 306, 343, 346, 348, 375, 381, 405, 426, 498, 505, 543, 621, 658, 671, 711, 716, 798, 938], "ζ = 1/2*": [63, 74, 91, 100, 106, 134, 136, 141, 165, 182, 196, 232, 249, 281, 287, 297, 346, 353, 368, 369, 375, 388, 436, 470, 508, 510, 610, 648, 678, 709, 776, 783, 928], "ζ = 1": [84, 84, 102, 114, 136, 140, 147, 165, 167, 171, 202, 234, 236, 250, 283, 316, 319, 320, 341, 347, 418, 432, 436, 437, 473, 514, 584, 643, 675, 711, 795, 831, 866]}, "(0, ζ, 0)": {"ζ = 0": [0, 0, 0, 103, 114, 135, 136, 155, 158, 171, 199, 235, 257, 268, 301, 306, 314, 343, 346, 375, 391, 405, 412, 426, 505, 557, 594, 621, 671, 716, 798, 846, 857], "ζ = 1/2*": [44, 56, 87, 109, 134, 136, 142, 152, 164, 173, 203, 237, 239, 256, 307, 307, 316, 321, 345, 362, 397, 419, 421, 434, 499, 528, 590, 629, 694, 700, 795, 840, 862], "ζ = 1": [84, 84, 102, 114, 136, 140, 147, 165, 167, 171, 202, 234, 236, 250, 283, 316, 319, 320, 341, 347, 418, 432, 436, 437, 473, 514, 584, 643, 675, 711, 795, 831, 866]}, "(0, 0, ζ)": {"ζ = 0": [0, 0, 0, 103, 114, 135, 136, 158, 158, 160, 197, 257, 265, 280, 283, 306, 319, 343, 346, 375, 381, 405, 412, 426, 505, 543, 600, 658, 671, 716, 798, 825, 867], "ζ = 1/4*": [43, 51, 82, 95, 106, 130, 152, 152, 161, 174, 202, 244, 265, 273, 287, 311, 317, 323, 333, 362, 393, 395, 439, 439, 499, 529, 607, 658, 667, 711, 782, 838, 868], "ζ = 1/2": [69, 77, 80, 106, 123, 129, 141, 149, 175, 192, 199, 235, 254, 265, 303, 304, 314, 322, 323, 345, 393, 400, 456, 464, 492, 507, 621, 637, 679, 703, 771, 845, 869]}}, "density_of_states": {"bin_width_cm-1": 50, "percent_of_modes": [1, 8, 13, 10, 6, 9, 8, 11, 4, 7, 3, 1, 4, 4, 2, 4, 2, 2, 1]}, "mean_frequency_cm-1": 362, "mean_frequency_by_element_cm-1": {"Lu": 136, "Ti": 369, "O": 425}, "debye_temperature_of_the_mean_frequency_K": 694, "widest_gap_cm-1": 24, "branch_groups": [{"branches": 11, "range_cm-1": [0, 203], "kinetic_energy_percent": {"Lu": 48, "O": 38, "Ti": 14}}, {"branches": 15, "range_cm-1": [216, 557], "kinetic_energy_percent": {"O": 74, "Ti": 22}}, {"branches": 6, "range_cm-1": [581, 846], "kinetic_energy_percent": {"O": 80, "Ti": 20}}, {"branches": 1, "range_cm-1": [857, 945], "kinetic_energy_percent": {"O": 93}}], "zero_point_energy_meV_per_atom": 67.3, "vibrational_free_energy_meV_per_atom": {"50 K": 67, "100 K": 65, "200 K": 55, "298 K": 38, "600 K": -52, "1000 K": -225}, "vibrational_entropy_J_per_K_mol_atoms": {"50 K": 1.6, "100 K": 5.6, "200 K": 13.7, "298 K": 20.5, "600 K": 35.4, "1000 K": 47.5}, "isochoric_heat_capacity_J_per_K_mol_atoms": {"50 K": 3.4, "100 K": 8.4, "200 K": 15.2, "298 K": 18.9, "600 K": 23.0, "1000 K": 24.2}, "isochoric_specific_heat_at_298_K_J_per_g_K": 0.373, "mean_on_site_force_constant_N_per_m": {"Lu": 254, "Ti": 504, "O": 217}, "rms_displacement_along_one_axis_at_298_K_Å": {"Lu": 0.076, "Ti": 0.078, "O": 0.102}, "rms_displacement_along_one_axis_at_0_K_Å": {"Lu": 0.03, "Ti": 0.039, "O": 0.06}, "rms_displacement_by_axis_at_298_K_Å": {"Lu": {"a": 0.07, "b": 0.077, "c": 0.079}, "Ti": {"a": 0.081, "b": 0.082, "c": 0.072}, "O": {"a": 0.091, "b": 0.108, "c": 0.102}}}, "structure": {"cell": {"a": 6.604, "b": 9.221, "c": 5.217, "beta": 100.91}, "sites": [["Lu", "4g", 0, 0.3115, 0], ["Ti", "4i", 0.2488, 0, 0.3995], ["O", "2c", 0, 0, 0.5], ["O", "4i", 0.4271, 0, 0.7246], ["O", "8j", 0.2315, 0.1658, 0.2053]], "relaxed_in": "r²SCAN", "starting_structure": "a calculated one from the Alexandria database"}, "ground_state": {"method": "r²SCAN", "program": "dft", "energy_above_hull_meV_per_atom": 21, "magnetic_order": "none"}, "notes_on_the_results": {"notes": ["The zone's boundary is listed only where a wave doubles the cell. The softest mode there has 73% of its kinetic energy on Lu, 14% on Ti and 13% on O.", "The remaining notes are on the crystal's structure and ground state.", "The crystal lies 21 meV per atom above another structure of this formula, one built by analogy with a form of Tb₂Ti₂O₇, in space group P2_1."]}, "run_times": {"this_property": ["r²SCAN single point, 90 runs: from 13 s (11 atoms, 64 k-points) to 49 s (22 atoms, 32 k-points) on 4 vCPUs (AMD EPYC), summing to 52 min.", "r²SCAN DFPT permittivity and Born charges with their ground state (11 atoms, 64 k-points, further k-points of its own for the field's response): 11 s on 16 vCPUs (AMD EPYC).", "phonopy, phonon spectrum and thermal properties from given force constants (11 atoms): 8 s on 4 vCPUs (Intel Xeon).", "phonopy, phonon density of states from given force constants (11 atoms): 4 s on 4 vCPUs (Intel Xeon).", "phonopy, phonon dispersion from given force constants (11 atoms): 1 s on 4 vCPUs (Intel Xeon).", "Together these used 3.5 vCPU-hours."]}}